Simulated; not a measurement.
{"formula": "Cu2CdSn3S8", "space_group": "R-3m", "property": "orbital make-up of the electronic states", "method": {"name": "r²SCAN, with Löwdin's projections of the states", "program": "our DFT code", "known_error": "In our tests on 61 crystals, our DFT code and VASP agreed within 0.05 eV on a centre and 1 point on a share nine times in ten, but another choice of orbitals often changes a share by 10 to 60% of itself, and typically moves a centre by 0.1 eV, or by 0.3 for an early metal's d and 0.7 for a metal's p."}, "notes": ["Our DFT code projects the states on free atoms' orbitals, made orthogonal by Löwdin's method, and our own script averages over energy, so counts and shares are approximate.", "A shell's centre is the mean energy of the middle 80% of its filled states, over all its element's atoms, and its marks are the means around their 10% and 90% points. Its count includes its share of the bonds, so a formally empty shell has one too.", "In our tests against measurement (in arXiv:1505.05245 and arXiv:2007.11150), r²SCAN put the d states of Zn and Cd 1.6 to 3.2 eV too high.", "Energies are from the valence-band top, and states are counted down to −12 eV, or −17 for Cd 4d, Sn 5s, Sn 5p and S 3p. A shell may have gaps between its marks, so its centre is a mean and needn't be a level. Weight in a distant band can pull a mark far out, and the centre too.", "The shares of the highest filled and the lowest empty state are means over any states that are degenerate with them. Those within 0.3 eV can differ, since a flatter band nearby can outweigh that state.", "The rest of the states lies in shells that aren't named, such as most elements' outer s, or in no orbital, as between the atoms. Most metals' empty p shells aren't projected on, so their neighbours' counts and shares take in part of that weight.", "These states are calculated without spin–orbit coupling, which would split Sn 5p.", "The remaining notes are on the crystal's structure and ground state.", "r²SCAN puts Cu's and Ag's filled d levels too high, so such a compound's gap is typically 0.6 to 1.1 eV too narrow, and can close."], "values": {"filled_shells": {"Cu 3d": {"electrons_per_atom": 9.7, "centre_eV": -1.52, "lower_mark_eV": -3.2, "upper_mark_eV": -0.4}, "Cd 4d": {"electrons_per_atom": 10.0, "centre_eV": -8.19, "lower_mark_eV": -8.3, "upper_mark_eV": -7.7}, "Sn 5s": {"electrons_per_atom": 1.2, "centre_eV": -8.13, "lower_mark_eV": -14.1, "upper_mark_eV": -4.8}, "Sn 5p": {"electrons_per_atom": 2.0, "centre_eV": null, "lower_mark_eV": null, "upper_mark_eV": -2.3}, "S 3p": {"electrons_per_atom": 4.7, "centre_eV": -2.93, "lower_mark_eV": -5.8, "upper_mark_eV": -0.7}}, "shares_within_0.3_eV_of_the_valence_band_top_percent": {"S 3p": 52, "Cu 3d": 42, "Sn 5p": 2, "Sn 5s": 1, "Cd 4d": 1, "the rest": 3}, "shares_within_0.3_eV_of_the_conduction_band_bottom_percent": {"S 3p": 41, "Sn 5s": 36, "Cu 3d": 2, "Sn 5p": 1, "the rest": 20}, "shares_of_the_highest_filled_state_percent": {"S 3p": 57, "Cu 3d": 39, "Cd 4d": 1, "the rest": 3}, "shares_of_the_lowest_empty_state_percent": {"Sn 5s": 40, "S 3p": 38, "the rest": 22}}, "structure": {"cell": {"a": 7.419, "c": 19.313}, "sites": [["Cu", "6c", 0, 0, 0.422], ["Cd", "3a", 0, 0, 0], ["Sn", "9d", 0.5, 0, 0.5], ["S", "6c", 0, 0, 0.2425], ["S", "18h", 0.1611, 0.8389, 0.0898]], "relaxed_in": "r²SCAN", "starting_structure": "a calculated one from the Alexandria database"}, "ground_state": {"method": "r²SCAN", "program": "our DFT code", "energy_above_hull_meV_per_atom": 0, "magnetic_order": "none"}, "notes_on_the_results": {"notes": ["Part of Sn 5p lies far down, among the s bands, which pull its lower mark down to −13.4 eV, and can pull its centre too, which comes out at −6.35 eV, so neither is given as a value."]}, "run_times": {"this_property": ["Our DFT code, r²SCAN single point with density of states (14 atoms, 5×5×5 k-mesh, 9×9×9 k-mesh for the density of states): 21 s on 16 vCPUs (Intel Xeon)."]}}